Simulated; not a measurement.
{"formula": "HfCoPtIn", "space_group": "F-43m", "property": "magnetic ground state among collinear orders", "method": {"name": "r²SCAN", "program": "dft", "known_error": "On metals of V to Ni other than oxides and halides in our tests, it told rightly whether a magnet has a net moment or is an antiferromagnet in 82 of 96, made strong magnets' net moments 14% too large on average, and gave moments to 13 of 22 that have no magnetic order. Its competing phases and elements may have used any of our builds. Put on one zero, their energies agreed within 0.13 meV per atom in nine of ten, but about one magnetic run in fifty ended in another state."}, "notes": ["The moments are spins alone, and a site's is that within a sphere whose radius is about 0.4 of its atom's shortest bond.", "The values with spin–orbit coupling rest on a further run, with no atom moved and the spins started along c. All the others leave it out.", "r²SCAN puts the magnetic metals Cr, Fe and Co too low in energy beside many of their compounds, so one that has been made can seem unstable, most of all where that element is among its competing phases.", "Plain r²SCAN's moments in the antiferromagnetic metals that we tested were about right where the measured ones are large, but 1 to 2 μB too high where those are about 2 μB or less. Plain r²SCAN also gives moments, small or large, to many metals that have no magnetic order."], "caution": "Some of these results are doubtful; see the notes after them.", "values": {"magnetic_order": "antiferromagnetic", "kind_of_order_is_decided_in_this_method": false, "net_moment_μB_per_formula_unit": 0.0, "site_moments_μB": {"Co": [1.74, -1.74]}, "with_spin_orbit": {"sizes_of_spin_moments_μB": {"Co": 1.74}}, "without_it_on_the_same_k_points": {"sizes_of_spin_moments_μB": {"Co": 1.74}}, "list_of_orders": [{"order": "spins opposed in half of the Co–Co pairs at 4.56 Å and all at 6.45 Å", "energy_meV_per_magnetic_atom": -1.2}, {"order": "parallel spins", "energy_meV_per_magnetic_atom": 0}, {"order": "spins opposed in 2/3 of the Co–Co pairs at 4.56 Å and none at 6.45 Å", "energy_meV_per_magnetic_atom": 1.3}, {"order": "the ground state's order (spins opposed in 2/3 of the Co–Co pairs at 4.56 Å and 1/3 at 6.45 Å)", "energy_meV_per_magnetic_atom": 2.1}]}, "structure": {"cell": {"a": 6.448}, "sites": [["Hf", "4a", 0, 0, 0], ["Co", "4c", 0.25, 0.25, 0.25], ["Pt", "4d", 0.75, 0.75, 0.75], ["In", "4b", 0.5, 0.5, 0.5]], "relaxed_in": "r²SCAN", "starting_structure": "a calculated one from the Alexandria database"}, "ground_state": {"method": "r²SCAN", "program": "dft", "energy_above_hull_meV_per_atom": 20}, "notes_on_the_results": {"notes": ["By their coarse meshes of k-points, the list's energies can be several meV off.", "The magnetic order is undecided, since the lowest states are too close to rank with confidence. One of them has a net moment of 1.9 μB per formula unit, and the values are for another. Spins are opposed in 2/3 of the Co–Co pairs at 4.56 Å and in 1/3 at 6.45 Å.", "This is the lowest state found from five collinear starts. The list's distances and energies, per Co, are from rougher runs with fewer k-points, on the structure relaxed from parallel spins. With the two compared states relaxed and with the full k-points, this state lies 3.9 meV per Co below parallel spins. The order that is lowest in the list ends 4.4 meV per Co above this one. The list leaves out the state without moments, which lies at +679.", "In its magnetic order, a distortion strains the crystal by up to 1.6%, which is averaged out in the structure that is given."]}}